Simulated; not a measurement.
{"series": "O as an interstitial at the grain boundaries of RuAl (CsCl type)", "what_changes": "the boundary", "about": "These values are gathered from the members' own records, and the series may have further members that aren't given here. A pair of members is compared in the methods that have both. The methods disagree on it if two put it in opposite orders, each by more than any stated margin, and it's otherwise too close to tell if one is within that margin. Signs are counted likewise. A percentage is null where the mean size is within the margin. Agreement between methods doesn't show that they're right.", "quantities": [{"quantity": "segregation energy, in eV: the guest's lowest form at the boundary less its lowest in the bulk, so negative where it's bound", "methods_and_checks": ["r²SCAN relaxations, from a learned potential's search, with the other methods as single points on those structures, scaled to their own lattices. They're at 0 K, with one guest in a small periodic cell. A guest is kept to its named sort of site, in the bulk too, though it may prefer another. In our tests on 6 cases in conducting compounds, twice the area moved the lowest segregation energy by 0.03 eV on average (3% of the mean size, and at most 0.05 eV), and the change in the work of separation by 0.02 eV on average (2% of the mean size, and at most 0.03 eV). Harder searches on other potentials found a form over 0.05 eV lower, in the bulk or at the boundary, in 1 of 20 random cases, and on the faces in 1 of 20. The wider cells were of NiAl, RuAl and TiN, the searches were in those, ZrN and TaN, and neither had a silicide or an antisite. An added guest in a conducting compound has many forms. Too few measurements could be compared to pass or fail our segregation energies in conducting compounds. Against the only one, a loosely measured free energy in NiAl, r²SCAN bound the guest too strongly, by 438% of the measured size."], "members": [{"member": "Σ3 (112)[1-10] symmetric tilt boundary", "note": "In r²SCAN, at the boundary, the cell without the guest is magnetic, which may be an artefact.", "r²SCAN": -0.61, "PBEsol": -0.58, "RPBE": -0.61}, {"member": "Σ5 (210)[001] symmetric tilt boundary", "r²SCAN": -0.73, "PBEsol": -0.86, "RPBE": -0.88}, {"member": "Σ5 (310)[001] symmetric tilt boundary", "r²SCAN": -1.7, "PBEsol": -1.73, "RPBE": -1.73}, {"member": "Σ7 (321)[-111] symmetric tilt boundary", "r²SCAN": -1.01, "PBEsol": -1.02, "RPBE": -1.04}, {"member": "Σ3 (111)[1-10] symmetric tilt boundary", "r²SCAN": -0.62, "PBEsol": -0.88, "RPBE": -0.84}, {"member": "Σ9 (221)[1-10] symmetric tilt boundary", "r²SCAN": -1.29, "PBEsol": -1.31, "RPBE": -1.28}], "agreement": {"margin": 0.05, "all methods": {"on_each_member's_sign": {"agree": 6, "disagree": 0}, "on_each_pair's_order": {"agree": 13, "disagree": 0, "too_close_to_tell": 2}}, "PBEsol against r²SCAN": {"on_each_member's_sign": {"agree": 6, "disagree": 0}, "on_each_pair's_order": {"agree": 13, "disagree": 0, "too_close_to_tell": 2}, "mean_difference": -0.07, "mean_absolute_difference_as_percent_of_the_mean_size": 8.1, "mean_absolute_difference_in_changes_between_members_as_percent_of_their_mean_size": 23.5}, "RPBE against r²SCAN": {"on_each_member's_sign": {"agree": 6, "disagree": 0}, "on_each_pair's_order": {"agree": 13, "disagree": 0, "too_close_to_tell": 2}, "mean_difference": -0.07, "mean_absolute_difference_as_percent_of_the_mean_size": 7.4, "mean_absolute_difference_in_changes_between_members_as_percent_of_their_mean_size": 20.7}}}, {"quantity": "change in the ideal work of separation, in eV for each guest, when the boundary is parted into two free faces, with the guest in its lowest form on or just under either face", "methods_and_checks": ["r²SCAN relaxations, from a learned potential's search, with the other methods as single points on those structures, scaled to their own lattices. They're at 0 K, with one guest in a small periodic cell. A guest is kept to its named sort of site, in the bulk too, though it may prefer another. In our tests on 6 cases in conducting compounds, twice the area moved the lowest segregation energy by 0.03 eV on average (3% of the mean size, and at most 0.05 eV), and the change in the work of separation by 0.02 eV on average (2% of the mean size, and at most 0.03 eV). Harder searches on other potentials found a form over 0.05 eV lower, in the bulk or at the boundary, in 1 of 20 random cases, and on the faces in 1 of 20. The wider cells were of NiAl, RuAl and TiN, the searches were in those, ZrN and TaN, and neither had a silicide or an antisite. An added guest in a conducting compound has many forms. Too few measurements could be compared to pass or fail our changes to cohesion in conducting compounds. r²SCAN had the right sign for 0 of 2 guests that mechanical tests find to strengthen NiAl's boundaries, or for 2 of 2 with the guest left where the cut finds it. No other compound was checked."], "members": [{"member": "Σ3 (112)[1-10] symmetric tilt boundary", "note": "In r²SCAN, at the boundary, the cell without the guest is magnetic, which may be an artefact. In r²SCAN, on the faces, the cell without the guest is magnetic, which may be an artefact.", "r²SCAN": -1.89, "PBEsol": -2.05, "RPBE": -2.16}, {"member": "Σ5 (210)[001] symmetric tilt boundary", "note": "In r²SCAN, on the faces, the cell without the guest is magnetic, which may be an artefact.", "r²SCAN": -1.82, "PBEsol": -1.75, "RPBE": -1.88}, {"member": "Σ5 (310)[001] symmetric tilt boundary", "note": "In r²SCAN, PBEsol and RPBE, on the faces, the cell without the guest is magnetic, and the guest can change its moments.", "r²SCAN": -0.79, "PBEsol": -0.86, "RPBE": -1.04}, {"member": "Σ7 (321)[-111] symmetric tilt boundary", "note": "In r²SCAN, on the faces, the cell without the guest is magnetic, which may be an artefact.", "r²SCAN": -1.32, "PBEsol": -1.46, "RPBE": -1.5}, {"member": "Σ3 (111)[1-10] symmetric tilt boundary", "note": "Relaxed again without the guest, the host of the lowest form on the faces ends in another form, 0.12 eV below the clean parted cell in r²SCAN. The guest's energies there count from that host. If it takes that form only once the guest has gone, they're too high by as much. In r²SCAN and RPBE, on the faces, the cell without the guest is magnetic, which may be an artefact. In r²SCAN, PBEsol and RPBE, on the faces, the cell without the guest is magnetic, and the guest can change its moments. So its faces are metastable, and the value of a guest that disturbs them is unsure by up to about 0.8 eV. ", "r²SCAN": -1.95, "PBEsol": -1.77, "RPBE": -1.92}, {"member": "Σ9 (221)[1-10] symmetric tilt boundary", "note": "In r²SCAN, PBEsol and RPBE, on the faces, the cell without the guest is magnetic, and the guest can change its moments. So its faces are metastable, and the value of a guest that disturbs them is unsure by up to about 0.4 eV.", "r²SCAN": -0.86, "PBEsol": -0.97, "RPBE": -1.07}], "agreement": {"margin": 0.05, "all methods": {"on_each_member's_sign": {"agree": 6, "disagree": 0}, "on_each_pair's_order": {"agree": 12, "disagree": 1, "too_close_to_tell": 2}}, "PBEsol against r²SCAN": {"on_each_member's_sign": {"agree": 6, "disagree": 0}, "on_each_pair's_order": {"agree": 13, "disagree": 1, "too_close_to_tell": 1}, "mean_difference": -0.0383, "mean_absolute_difference_as_percent_of_the_mean_size": 8.5, "mean_absolute_difference_in_changes_between_members_as_percent_of_their_mean_size": 25.2}, "RPBE against r²SCAN": {"on_each_member's_sign": {"agree": 6, "disagree": 0}, "on_each_pair's_order": {"agree": 12, "disagree": 1, "too_close_to_tell": 2}, "mean_difference": -0.157, "mean_absolute_difference_as_percent_of_the_mean_size": 11.6, "mean_absolute_difference_in_changes_between_members_as_percent_of_their_mean_size": 22.4}}}]}